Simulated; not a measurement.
{"formula": "Ca4CuAuN2", "space_group": "Amm2", "property": "Mössbauer parameters", "of": {"nucleus": "197Au"}, "method": {"name": "r²SCAN", "program": "dft", "known_error": "Those of linear gold(I) were 11 to 38% too small, and those of square-planar gold(III) up to 1.9 mm/s off, most of all where the measured one is near zero."}, "notes": ["Spin–orbit coupling is left out, which can move the gradients at and beside Au. In our tests it moved some heavy elements' by next to nothing, and Bi's in Bi₂Se₃ by over half.", "The line was fitted to shifts from −1.47 to +2.45 mm/s, so one outside that range may be further off."], "caution": "The crystal's structure or ground state is in some doubt; see the notes after the results.", "structure": {"cell": {"a": 4.809, "b": 3.563, "c": 18.093}, "sites": [["Ca", "2a", 0, 0, 0], ["Ca", "2a", 0, 0, 0.1804], ["Ca", "2b", 0.5, 0, 0.388], ["Ca", "2b", 0.5, 0, 0.5678], ["Cu", "2a", 0, 0, 0.8152], ["Au", "2b", 0.5, 0, 0.7517], ["N", "2a", 0, 0, 0.5916], ["N", "2b", 0.5, 0, 0.976]], "relaxed_in": "r²SCAN", "starting_structure": "a calculated one from the Open Quantum Materials Database"}, "values": {"sites": {"Au": {"isomer_shift_mm_per_s": null, "quadrupole_splitting_mm_per_s": -2.22, "Vzz_1e21_V_per_m2": -20.4, "asymmetry": 0.42, "Vzz_axis": "along a"}}}, "ground_state": {"method": "r²SCAN", "program": "dft", "energy_above_hull_meV_per_atom": 56, "magnetic_order": "none"}, "notes_on_the_results": {"notes": ["The parameters are for atoms at rest. Velocities are for the γ ray of 77.3 keV. The splitting has the sign of eQVzz, for the ground level's tabulated quadrupole moment Q of +547 mb (Stone, IAEA, INDC(NDS)-0833, 2021).", "At Au the isomer shift comes out as +6.67 mm/s.", "By Löwdin's projections in the DFT code, Au's d orbitals hold 9.77 electrons, and dxy + dx²−y² − (dxz + dyz)/2 − dz² is +0.02, with z along the axis of Vzz. These counts move charge from anions to cations, so they compare only between sites with like neighbours, and to about 0.03 electron. A positive imbalance makes Vzz more positive, but uneven p orbitals, which aren't counted, often outweigh it.", "The isomer shift is against a source in Pt, from the density at the nucleus by a straight line that is fitted to the measured shifts of 12 sites. It misses those by nearly a fifth of their range, so the shift isn't given as a value.", "The remaining notes are on the crystal's structure and ground state.", "The ground state's bands, in r²SCAN, touch or overlap only slightly, and that functional can close a real gap."]}, "run_times": {"this_property": ["r²SCAN single point with electric field gradients (8 atoms, 2,750 k-points): 2.1 min on 4 vCPUs (Intel Xeon).", "r²SCAN single point with electric field gradients on a coarser k-mesh as a check (8 atoms, 1,260 k-points): 1.7 min on 4 vCPUs (Intel Xeon).", "r²SCAN single point (8 atoms, 560 k-points): 51 s on 4 vCPUs (AMD EPYC).", "Together these used 19 vCPU-minutes."]}}